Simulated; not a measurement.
{"formula": "Sc7Au2Se2", "space_group": "Imm2", "property": "orbital make-up of the electronic states", "method": {"name": "r²SCAN, with Löwdin's projections of the states", "program": "our DFT code", "known_error": "In our tests on 61 crystals, our DFT code and VASP agreed within 0.05 eV on a centre and 1 point on a share nine times in ten, but another choice of orbitals often changes a share by 10 to 60% of itself, and typically moves a centre by 0.1 eV, or by 0.3 for an early metal's d and 0.7 for a metal's p."}, "notes": ["Our DFT code projects the states on free atoms' orbitals, made orthogonal by Löwdin's method, and our own script averages over energy, so counts and shares are approximate.", "A shell's centre is the mean energy of the middle 80% of its filled states, over all its element's atoms, and its marks are the means around their 10% and 90% points. Its count includes its share of the bonds, so a formally empty shell has one too.", "Energies are from the Fermi level, and states are counted down to −12 eV, or −17 for Sc 3d and Se 4p. A shell may have gaps between its marks, so its centre is a mean and needn't be a level. Weight in a distant band can pull a mark far out, and the centre too.", "Densities of states are of both spins, and are converged to about 5%, except beside narrow peaks and in dips. Those at the Fermi level are averaged over about 0.1 eV, so beside a steep edge they take in its tail.", "The rest of the states lies in shells that aren't named, such as most elements' outer s, or in no orbital, as between the atoms. Most metals' empty p shells aren't projected on, so their neighbours' counts and shares take in part of that weight.", "The d shell of Sc is wide enough to take in part of the neighbours' states, so its weight in the filled states and at the Fermi level can be too high.", "These states are calculated without spin–orbit coupling, which would split Au 5d and Se 4p."], "caution": "The crystal's structure or ground state is in some doubt; see the notes after the results.", "structure": {"cell": {"a": 3.766, "b": 13.989, "c": 8.887}, "sites": [["Sc", "2a", 0, 0, 0], ["Sc", "4d", 0, 0.1178, 0.4057], ["Sc", "4d", 0, 0.3187, 0.6231], ["Sc", "4d", 0, 0.3661, 0.2508], ["Au", "4d", 0, 0.2363, 0.9226], ["Se", "2a", 0, 0, 0.6568], ["Se", "2b", 0, 0.5, 0.7516]], "relaxed_in": "r²SCAN", "starting_structure": "a calculated one, made by putting other elements into a structure from the Materials Project or the Crystallography Open Database and relaxing it with the learned potential PET-OMat"}, "values": {"filled_shells": {"Sc 3d": {"electrons_per_atom": 1.9, "centre_eV": -1.82, "lower_mark_eV": -5.6, "upper_mark_eV": -0.2}, "Au 5d": {"electrons_per_atom": 9.5, "centre_eV": -5.51, "lower_mark_eV": -5.9, "upper_mark_eV": -5.0}, "Se 4p": {"electrons_per_atom": 4.8, "centre_eV": -5.03, "lower_mark_eV": -6.2, "upper_mark_eV": -3.6}}, "states_at_the_fermi_level_per_eV_per_atom": 0.69, "mean_states_per_eV_per_atom_in_ranges_from_the_fermi_level": {"−1.5 to 0 eV": 0.7, "−0.3 to 0 eV": 0.69, "0 to 0.3 eV": 0.84, "0 to 1.5 eV": 1.0}, "shares_at_the_fermi_level_percent": {"Sc 3d": 84, "Au 5d": 2, "Se 4p": 1, "the rest": 13}, "states_at_the_fermi_level_per_eV_per_atom_of_its_element": {"Sc 3d": 0.91, "Au 5d": 0.091, "Se 4p": 0.034}}, "ground_state": {"method": "r²SCAN", "program": "our DFT code", "energy_above_hull_meV_per_atom": 32, "magnetic_order": "ferromagnetic", "kind_of_order_is_decided_in_this_method": false}, "notes_on_the_results": {"notes": ["Within 1.5 eV of the Fermi level the density of states, per eV and atom and averaged over about 0.1 eV, is highest (1.27) at +0.95 eV. Within 1.5 eV of the Fermi level it is lowest (0.46) at the lower end of that range.", "The remaining notes are on the crystal's structure and ground state.", "The magnetic order is undecided, since the lowest states are too close to rank with confidence. DFT often gives a metal weak moments that the real one lacks, so this one's may not be real."]}, "run_times": {"this_property": ["Our DFT code, r²SCAN single point with density of states (11 atoms, 10×10×10 k-mesh, 19×19×19 k-mesh for the density of states, spin-polarised): 6.5 min on 16 vCPUs (AMD EPYC)."]}}